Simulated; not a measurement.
{"formula": "Cd", "space_group": "P6_3/mmc", "property": "relaxed structure and ground state", "method": {"name": "RPBE", "program": "dft", "in_general": "The crystal is relaxed with density functional theory in a plane-wave PAW code, using RPBE, a GGA functional, with spin. DFT starts from a learned potential's guess (PET-MAD or PET-OMat) where that lies near the starting structure, and from the starting structure too where the guess goes far. A few collinear magnetic orders are tried wherever a moment survives, and the relaxation keeps the starting symmetry unless such an order lowers it. All this is at 0 K, for perfectly ordered crystals, without zero-point energy, spin–orbit coupling, a Hubbard U or long-range dispersion forces."}, "values": {"volume_Å3_per_atom": 24.32, "density_g_per_cm3": 7.68, "formation_energy_eV_per_atom": 0.0, "band_gap_eV": 0.0, "magnetic_order": "none"}, "structure": {"cell": {"a": 3.087, "c": 5.895}, "sites": [["Cd", "2c", "1/3", "2/3", 0.25]], "relaxed_in": "RPBE", "starting_structure": "a measured one from the Crystallography Open Database", "before_relaxation": {"space_group": "P6_3/mmc", "cell": {"a": 2.979, "c": 5.618}, "sites": [["Cd", "2c", "1/3", "2/3", 0.25]]}}, "measured": ["Measured at an unlisted temperature: a = 2.979 Å and c = 5.618 Å (Wyckoff, Crystal Structures, volume 1, 1963; COD 9008490). The relaxed volume is 12.7% larger."], "notes_on_the_results": {"notes": ["Relaxed Cd: space group P6_3/mmc, 2 atoms in the primitive cell, 24.32 Å³ per atom, 7.68 g/cm³", "Neighbours: Cd has 12 Cd (6 at 3.09 and 6 at 3.44 Å) [anticuboctahedron].", "Formation energy: 0.000 eV per atom, from hcp Cd (space group P6_3/mmc).", "Magnetism: no moments. No lower state came from starting with parallel spins.", "Band gap (RPBE): none, so it is a metal. The density of states at the Fermi level, averaged over about 0.1 eV, is 0.32 per eV per atom."]}, "run_times": {"this_calculation": ["RPBE single point, 3 runs (2 atoms): from 1 s (256 k-points, spin-polarised) to 3 s (1,372 k-points, spin-polarised, light settings) on 4 vCPUs (AMD EPYC), summing to 5 s.", "RPBE relaxation, 2 runs (2 atoms): 11 s (2,601 k-points, 10 steps) and 20 s (5,324 k-points, 9 steps) on 4 vCPUs (AMD EPYC).", "RPBE single point with band energies (2 atoms, 1,183 k-points, bands at 308 k-points): 2 s on 4 vCPUs (AMD EPYC).", "Together these used 2.5 vCPU-minutes."]}}